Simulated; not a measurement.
{"formula": "Ba2GeO4", "space_group": "P2_1/c", "property": "point defect", "of": {"defect": "F on O's site", "site": ["O", "4e", 0.299, 0.5074, 0.073]}, "method": {"name": "HSE06 supercell at one k-point, with the atoms held where r²SCAN left them after a search in PBEsol, and corrected for its size", "program": "VASP 6.6.1, with our DFT code for the band gap and the permittivities, and pydefect 0.10.1 for the correction"}, "notes": ["Only the nearest neighbours are listed, so longer bonds may be left out.", "The remaining notes are on the crystal's structure and ground state.", "The gap in r²SCAN is typically 20 to 30% too narrow, by our tests."], "caution": "Some of these results are doubtful; see the notes after them.", "values": {"host_band_gap_eV": 5.83, "stable_charges": [1, -1], "transition_levels": [{"charges": "+1/-1", "above_valence_band_eV": 3.92, "below_conduction_band_eV": 1.9}]}, "structure": {"cell": {"a": 6.01, "b": 7.61, "c": 11.832, "beta": 118.13}, "sites": [["Ba", "4e", 0.0355, -0.0012, 0.3028], ["Ba", "4e", 0.3192, 0.658, 0.5793], ["Ge", "4e", 0.336, 0.2209, 0.5805], ["O", "4e", 0.1459, 0.1805, 0.1399], ["O", "4e", 0.231, 0.1826, 0.9269], ["O", "4e", 0.299, 0.5074, 0.073], ["O", "4e", 0.3457, 0.7222, 0.3249]], "relaxed_in": "r²SCAN", "starting_structure": "a calculated one from the Alexandria database"}, "ground_state": {"method": "r²SCAN", "program": "our DFT code", "energy_above_hull_meV_per_atom": 0, "magnetic_order": "none"}, "notes_on_the_results": {"notes": ["Charges from +1 to −1 were calculated, in a supercell of 56 atoms whose images lie 9.7 Å apart. There, at one mean-value k-point, away from Γ, VASP relaxed 13 defect structures with PBEsol, and then, with r²SCAN, the best at each charge that the defect held. A relaxation stops, often at its first step in the second functional, once it is predicted to gain under 4 meV more in the first or 8 meV in the second, and that gain is counted. One that runs out of steps may have up to 50 meV left. The size correction (after Kumagai and Oba) uses a static permittivity of 13 to 21 by axis. Of three sites it is on the one that is lowest at a charge of +1, by 0.08 and 0.14 eV in PBEsol. Its other charges were started only there, and on another site its levels may differ. Of the four sites that O has, only three were calculated.", "VASP then ran HSE06 on three of the defect's structures and on the perfect cell, with the atoms held. Those are the states that were stable in r²SCAN or might become so, and the hybrid hasn't tested any other charge. The valence-band top is the perfect cell's highest level, moved by r²SCAN's step from its k-point to the true top, and the gap of 5.8 eV is HSE06's by our DFT code.", "As the Fermi level rises through the gap, the defect's charge goes from +1 to −1. (+1/−1) lies 3.92 eV above the valence-band top and 1.90 eV below the conduction-band bottom. It takes more than one electron at once (negative U), and there the charge 0 lies 0.43 eV higher.", "Counting from the valence-band top, the study from r²SCAN's energies, in the same gap, has (+1/−1) at 3.82 eV.", "At a charge of +1, it has 1 Ge at 1.85 Å and 1 Ba at 2.68 Å, where O had 1 Ge at 1.75 Å and 1 Ba at 2.55 Å. At a charge of −1, it has 2 Ge at 2.41 to 2.64 Å, 4 Ba at 2.58 to 3.34 Å and 3 O at 2.60 to 2.73 Å, where O had 1 Ge at 1.75 Å and 1 Ba at 2.55 Å, and lies 1.5 Å off the site, and one O atom has moved 0.9 Å away from the defect's site.", "HSE06 often makes so wide a gap too narrow, by a few tenths of an eV or, in the widest, by over 2 eV, so levels may lie further from one edge or both than is given, and one just inside the true gap may be missed."], "on_the_method": {"known_error": "Twenty donors' levels were 0.13 eV from measured ones on average, but the eight deeper than 0.1 eV were 0.3 off and the worst 1.2."}}, "run_times": {"this_property": ["Our DFT code, r²SCAN single point (28 atoms, 24 k-points): 15 s on 4 vCPUs (AMD EPYC).", "Our DFT code, HSE06 single point with band energies (28 atoms, 12 k-points, bands at 1 k-point): 2.2 min on 16 vCPUs (AMD EPYC).", "Our DFT code, r²SCAN single point with band energies (28 atoms, 40 k-points, bands at 4 k-points): 11 s on 16 vCPUs (AMD EPYC).", "Our DFT code, r²SCAN DFPT Γ-point phonons, permittivity and Born charges with their ground state (28 atoms, 24 k-points, further k-points of its own for the field's response): 2.0 min on 16 vCPUs (AMD EPYC).", "pydefect, finite-size charge corrections, 14 runs: 2 to 3 s each on 4 vCPUs, summing to 29 s.", "Its runs, timed or not, include those on the perfect crystal, and the semilocal search for the defect's structures."]}}